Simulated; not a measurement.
{"formula": "SrYAgTe3", "space_group": "P2_1/m", "property": "orbital make-up of the electronic states", "method": {"name": "r²SCAN+rVV10, with Löwdin's projections of the states", "program": "our DFT code", "known_error": "In our tests on 61 crystals, our DFT code and VASP agreed within 0.05 eV on a centre and 1 point on a share nine times in ten, but another choice of orbitals often changes a share by 10 to 60% of itself, and typically moves a centre by 0.1 eV, or by 0.3 for an early metal's d and 0.7 for a metal's p."}, "notes": ["Our DFT code projects the states on free atoms' orbitals, made orthogonal by Löwdin's method, and our own script averages over energy, so counts and shares are approximate.", "A shell's centre is the mean energy of the middle 80% of its filled states, over all its element's atoms, and its marks are the means around their 10% and 90% points. Its count includes its share of the bonds, so a formally empty shell has one too.", "Energies are from the valence-band top, and states are counted down to −12 eV, or −17 for Y 4d, Te 5s and Te 5p. A shell may have gaps between its marks, so its centre is a mean and needn't be a level. Weight in a distant band can pull a mark far out, and the centre too.", "The shares of the highest filled and the lowest empty state are means over any states that are degenerate with them. Those within 0.3 eV can differ, since a flatter band nearby can outweigh that state.", "The rest of the states lies in shells that aren't named, such as most elements' outer s, or in no orbital, as between the atoms. Most metals' empty p shells aren't projected on, so their neighbours' counts and shares take in part of that weight.", "The empty d shell of Sr is projected on for the shares, and not for the counts.", "The d shells of Sr and Y are wide enough to take in part of the neighbours' states, so their weight in the filled states can be too high.", "These states are calculated without spin–orbit coupling, which would split Te 5p.", "The remaining notes are on the crystal's structure and ground state.", "r²SCAN+rVV10 puts Cu's and Ag's filled d levels too high, so such a compound's gap is typically 0.6 to 1.1 eV too narrow, and can close.", "With spin–orbit coupling a gap in r²SCAN+rVV10 is usually too narrow, so it needn't be nearer the real one than the gap without."], "values": {"filled_shells": {"Ag 4d": {"electrons_per_atom": 9.9, "centre_eV": -4.29, "lower_mark_eV": -5.0, "upper_mark_eV": -2.7}, "Y 4d": {"electrons_per_atom": 1.9, "centre_eV": null, "lower_mark_eV": null, "upper_mark_eV": -1.2}, "Te 5s": {"electrons_per_atom": 1.8, "centre_eV": -10.81, "lower_mark_eV": -11.2, "upper_mark_eV": -9.3}, "Te 5p": {"electrons_per_atom": 4.9, "centre_eV": -2.28, "lower_mark_eV": -4.1, "upper_mark_eV": -0.9}}, "shares_within_0.3_eV_of_the_valence_band_top_percent": {"Te 5p": 78, "Ag 4d": 12, "Sr 4d": 5, "Y 4d": 4, "the rest": 2}, "shares_within_0.3_eV_of_the_conduction_band_bottom_percent": {"Y 4d": 62, "Sr 4d": 24, "Te 5p": 7, "Ag 4d": 1, "the rest": 6}, "shares_of_the_highest_filled_state_percent": {"Te 5p": 80, "Ag 4d": 13, "Sr 4d": 4, "Y 4d": 3, "the rest": 1}, "shares_of_the_lowest_empty_state_percent": {"Y 4d": 61, "Sr 4d": 27, "Te 5p": 4, "the rest": 7}}, "structure": {"cell": {"a": 8.886, "b": 4.399, "c": 9.932, "beta": 104.15}, "sites": [["Ag", "2e", 0.0811, 0.25, 0.082], ["Sr", "2e", 0.1962, 0.25, 0.7511], ["Y", "2e", 0.6774, 0.25, 0.6661], ["Te", "2e", 0.0928, 0.25, 0.3694], ["Te", "2e", 0.5669, 0.25, 0.3434], ["Te", "2e", 0.7408, 0.25, 0.9816]], "relaxed_in": "r²SCAN+rVV10", "starting_structure": "a calculated one from the Alexandria database"}, "ground_state": {"method": "r²SCAN+rVV10", "program": "our DFT code", "energy_above_hull_meV_per_atom": 0, "magnetic_order": "none"}, "notes_on_the_results": {"notes": ["Part of Y 4d lies far down, among the s bands, which pull its lower mark down to −9.2 eV, and can pull its centre too, which comes out at −2.92 eV, so neither is given as a value."]}, "run_times": {"this_property": ["Our DFT code, r²SCAN+rVV10 single point with density of states, 2 runs (12 atoms, 84 k-points, 546-point k-mesh for the density of states): 48 to 52 s each on 16 vCPUs (AMD EPYC).", "Of these, the runs added for the analysis of the shells (methods run: r²SCAN+rVV10) used 13 vCPU-minutes.", "Of these, the runs added for the analysis of the band edges (methods run: r²SCAN+rVV10) used 14 vCPU-minutes.", "A calculation may also rest on runs that weren't added for it."]}}